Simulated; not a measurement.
{"formula": "K2NpGeTe4", "space_group": "P2/m", "property": "refractive index and optical absorption", "method": {"name": "r²SCAN+rVV10 by independent particles, moved to HSE06's gap, without excitons, local fields, phonons or spin–orbit coupling", "program": "dft", "known_error": "We have no test on magnets, and in our tests on 54 other crystals with direct gaps over 1.2 eV, it missed the refractive index measured below the gap by 3% on average."}, "notes": ["In a magnet one shift for all transitions is crude, and those within an ion's own shell, which colour many such crystals, are missing. With Np, spin–orbit coupling could lower the edge by anything from almost nothing to about 1.2 eV, and no value from this spectrum is corrected for that. If p, d or f levels of Np and Te form a band edge, spin–orbit coupling mixes them, which can brighten a weak or forbidden transition, though not one that parity forbids, and can shrink the spread between polarisations. r²SCAN+rVV10 misplaces the f levels of Np, so the transitions from or to them are unreliable.", "Spin–orbit coupling, which is left out, splits a partly filled f shell, and may change the gap and this spectrum markedly.", "The onsets share the error of HSE06's gap. We have no test on such magnets, and in our tests on four magnetic dioxides of actinides HSE06 missed the measured gap by 0.3 eV on average.", "The remaining notes are on the crystal's structure and ground state.", "A partly filled 5f shell has several states in r²SCAN, and a calculation can end in one that is up to 0.1 eV per atom above the lowest, with another gap and another ranking of the magnetic orders.", "The ground state's moments on neptunium are the spins alone, without the orbital moments that spin–orbit coupling brings. The real moments on neptunium, and their order, may be quite different, or they may vanish.", "With moments on an open 5f shell, the gap in r²SCAN+rVV10 was typically one to two thirds of HSE06's in our tests, both without spin–orbit coupling, which may narrow them.", "r²SCAN+rVV10 can choose the wrong magnetic order, or give one to a crystal that really has none."], "caution": "Some of these results are doubtful; see the notes after them.", "values": {"refractive_index_at_long_wavelengths": 2.97, "electronic_permittivity": 8.83, "refractive_index_at_589_nm": 3.38, "refractive_index_at_589_nm_by_polarisation": {"perpendicular to the ab plane": 2.88, "along a": 3.51, "along b": 3.69}, "birefringence_at_long_wavelengths": 0.572, "birefringence_at_589_nm": 0.813, "abbe_number": null, "onset_of_direct_absorption_at_1_per_μm_eV": 1.04, "onset_above_band_gap_eV": 0.09, "onset_of_direct_absorption_at_10_per_μm_eV": 2.14, "direct_absorption_at_589_nm_per_μm": 9.0, "efficiency_of_an_ideal_solar_cell_0.5_μm_thick_by_direct_absorption_percent": 27.5}, "structure": {"cell": {"a": 7.748, "b": 4.462, "c": 8.363, "beta": 107.4}, "sites": [["K", "1a", 0, 0, 0], ["K", "1e", 0.5, 0.5, 0], ["Np", "1f", 0, 0.5, 0.5], ["Ge", "1g", 0.5, 0, 0.5], ["Te", "2m", 0.2397, 0, 0.7065], ["Te", "2n", 0.2655, 0.5, 0.2995]], "relaxed_in": "r²SCAN+rVV10", "starting_structure": "a calculated one from the Alexandria database"}, "ground_state": {"method": "r²SCAN+rVV10", "program": "dft", "energy_above_hull_meV_per_atom": 62, "magnetic_order": "antiferromagnetic"}, "notes_on_the_results": {"notes": ["Every transition is moved up by 0.35 eV, which makes the least direct gap 0.99 eV, as in HSE06. The band gap in HSE06 is 0.95 eV, and without phonons nothing is absorbed between the two.", "The transition across r²SCAN+rVV10's least direct gap is forbidden or nearly so: its Kane energy 2|p|²/m is under 0.01 eV. The first transition at that point whose mean Kane energy is 1 eV or more lies 1.64 eV higher.", "Some polarisation reaches 1 per μm at 1.03 eV, and at 1.77 eV all of them do, a spread of 0.74 eV. The first polarisation lies along a and the last perpendicular to the ab plane, 89° apart.", "Up to 8 eV, the mean ε₂, smoothed by 0.1 eV, has peaks of 1.8 at 1.2 eV, 1.9 at 1.6 eV, 13 at 3.0 eV and 12 at 4.3 eV.", "Light of 589 nm lies above the direct gap, so the index there is the real part of a complex one, which we haven't tested and which can change fast with the wavelength. The mean index rises by 0.2102 from 656 to 486 nm, for an Abbe number of 11.3, which doesn't count, since the crystal absorbs at or near those wavelengths.", "Sunlight (AM1.5G) offers 51.0 mA/cm² above the band gap of 0.95 eV, of which a film 500 nm thick on a mirror, with no reflection at its front, absorbs 45.4. With only the radiative loss of a perfect absorber with that gap, a film's efficiency would be 27.5%."]}, "run_times": {"this_property": ["HSE06 single point with band energies (16 atoms, 18 k-points, bands at 11 k-points, spin-polarised): 37 min on 16 vCPUs (Intel Xeon).", "HSE06 single point with band energies (16 atoms, 18 k-points, bands at 11 k-points, spin-polarised): 13 min on 32 vCPUs (Intel Xeon).", "PBEsol+U single point, 2 runs (16 atoms, 6 k-points, spin-polarised): 11 s to 4.8 min each on 4 vCPUs.", "PBEsol+U search for the lowest filling of the orbitals (16 atoms, 6 k-points, spin-polarised, light settings): 5.3 min on 4 vCPUs (AMD EPYC).", "r²SCAN+rVV10 single point with independent-particle optics, 2 runs (16 atoms, 72 k-points, spin-polarised): 2.7 min (1 k-point for the optics, 51 empty bands) and 37 min (119 empty bands, k·p interpolation between the k-points) on 16 vCPUs (Intel Xeon).", "Together these used 28 vCPU-hours."]}}